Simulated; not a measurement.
{"formula": "Rb3InOS2", "space_group": "C2/m", "property": "refractive index and optical absorption", "method": {"name": "r²SCAN+rVV10 by independent particles, moved to HSE06's gap, without excitons, local fields, phonons or spin–orbit coupling", "program": "dft", "known_error": "In our tests on 54 crystals with direct gaps over 1.2 eV, it missed the refractive index measured below the gap by 3% on average, while Abbe numbers were about a quarter too high, and absorption near the edge was often only half the measured."}, "notes": ["The onsets share the error of HSE06's gap. In our tests on 150 semiconductors to which it gave 1 to 4 eV, HSE06 missed the measured gap by 0.3 eV on average, and was up to about 1 eV too narrow in ionic ones.", "The remaining notes are on the crystal's structure and ground state.", "The gap of an oxide of Zn, Cd, In or tetravalent Sn in r²SCAN+rVV10 is often half the real one."], "values": {"refractive_index_at_long_wavelengths": 1.86, "electronic_permittivity": 3.45, "refractive_index_at_589_nm": 1.92, "refractive_index_at_589_nm_by_polarisation": {"at 38° from c": 1.85, "at 47° from a": 1.94, "along b": 1.98}, "birefringence_at_long_wavelengths": 0.107, "birefringence_at_589_nm": 0.132, "abbe_number": 17, "onset_of_direct_absorption_at_1_per_μm_eV": 3.4, "onset_above_band_gap_eV": 0.27, "onset_of_direct_absorption_at_10_per_μm_eV": 4.07, "direct_absorption_at_589_nm_per_μm": 0, "efficiency_of_an_ideal_solar_cell_0.5_μm_thick_by_direct_absorption_percent": 1.6}, "structure": {"cell": {"a": 8.636, "b": 13.712, "c": 7.038, "beta": 99.54}, "sites": [["Rb", "4g", 0, 0.1642, 0], ["Rb", "4h", 0, 0.2402, 0.5], ["Rb", "4i", 0.368, 0, 0.1802], ["In", "4i", 0.1621, 0, 0.6292], ["O", "4i", 0.0763, 0, 0.3293], ["S", "8j", 0.1958, 0.3574, 0.2282]], "relaxed_in": "r²SCAN+rVV10", "starting_structure": "a calculated one, made by putting other elements into a structure from the Materials Project or the Crystallography Open Database and relaxing it with the learned potential PET-OMat"}, "ground_state": {"method": "r²SCAN+rVV10", "program": "dft", "energy_above_hull_meV_per_atom": 28, "magnetic_order": "none"}, "notes_on_the_results": {"notes": ["Every transition is moved up by 0.68 eV, which makes the least direct gap 3.19 eV, as in HSE06. The band gap in HSE06 is 3.12 eV, and without phonons nothing is absorbed between the two.", "The transition across r²SCAN+rVV10's least direct gap, at Γ, is forbidden or nearly so: its Kane energy 2|p|²/m is under 0.01 eV. The first transition at that point whose mean Kane energy is 1 eV or more lies 0.19 eV higher.", "Some polarisation reaches 1 per μm at 3.36 eV, and at 3.64 eV all of them do, a spread of 0.28 eV. The first polarisation lies at 39° from a and the last at 33° from c, 86° apart.", "Up to 10 eV, the mean ε₂, smoothed by 0.1 eV, has peaks of 2.2 at 4.8 eV, 3.4 at 5.9 eV, 3.9 at 6.6 eV and 3.9 at 8.5 eV.", "Sunlight (AM1.5G) offers 1.3 mA/cm² above the band gap of 3.12 eV, of which a film 500 nm thick on a mirror, with no reflection at its front, absorbs 0.6 by direct transitions. With only the radiative loss of a perfect absorber with that gap, a film's efficiency would be 1.6%."]}, "run_times": {"this_property": ["HSE06 single point with band energies (14 atoms, 24 k-points, bands at 3 k-points): 21 s on 16 vCPUs (Intel Xeon).", "r²SCAN+rVV10 single point with independent-particle optics (14 atoms, 40 k-points, 20-point k-mesh for the optics, 131 bands, k·p interpolation between the k-points): 47 s on 4 vCPUs (AMD EPYC).", "r²SCAN+rVV10 single point with independent-particle optics (14 atoms, 40 k-points, 1 k-point for the optics, 31 empty bands): 28 s on 4 vCPUs (AMD EPYC).", "Together these used 11 vCPU-minutes."]}}